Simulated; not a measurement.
{"formula": "K3BiO4", "space_group": "P-1", "property": "relaxed structure and formation energy", "method": {"name": "r²SCAN", "program": "dft", "known_error": "On oxides and halides in our tests, it missed measured formation enthalpies by 0.07 eV per atom and volumes by 1% on average. Its competing phases and elements may have used any of our builds. Put on one zero, their energies agreed within 0.13 meV per atom in nine of ten, but about one magnetic run in fifty ended in another state."}, "notes": ["A learned potential took the relaxation's first steps, and DFT finished it. No distortion of lower symmetry was looked for, except any that an order of spins or orbitals brings, so the crystal may be unstable against one.", "The values with spin–orbit coupling rest on a further run, with no atom moved. All the others leave it out. In our tests on four compounds of Pb, formation energies lay 0.12 eV per atom below measured enthalpies on average without the coupling, and 0.03 below with it.", "The hull is built from a list of measured and predicted phases of these elements, in the same method. Most of those were relaxed by a learned potential and then loosely by DFT, which in a few left the potential's cell as it was.", "Without spin–orbit coupling, which lowers free atoms of Tl, Pb, Bi and Po, the cohesive energy is too high.", "A label such as K1 counts that element's sites, in the structure's order.", "The formation energy is relative to bcc K, rhombohedral Bi and O₂ molecules.", "The gap in r²SCAN is typically 20 to 30% too narrow, by our tests."], "values": {"formation_energy_eV_per_atom": -1.434, "energy_above_hull_meV_per_atom": 0, "cohesive_energy_eV_per_atom": 3.46, "band_gap_eV": 1.84, "gap_is_direct": false, "least_direct_gap_eV": 1.87, "density_g_per_cm3": 4.28, "volume_Å3_per_atom": 18.94, "magnetic_order": "none", "formation_energy_with_spin_orbit_eV_per_atom": -1.383, "band_gap_with_spin_orbit_eV": 1.87, "least_direct_gap_with_spin_orbit_eV": 1.89, "dimensions_of_bonding": 3, "is_polar": false, "nearest_neighbours_Å": {"Bi–O": 2.01, "K–O": 2.61}, "neighbours": {"K1": "6 O at 2.75 to 3.15 Å [1 more O at 3.70 Å]", "K2": "6 O at 2.71 to 2.92 Å", "K3": "6 O (5 at 2.61 to 2.78 and 1 at 3.46 Å) and 2 K at 3.35 and 3.36 Å", "Bi": "5 O at 2.01 to 2.29 Å", "O1": "1 Bi at 2.04 Å and 5 K at 2.64 to 2.92 Å", "O2 and O4": "1 Bi at 2.01 to 2.02 Å and 5 K (4 at 2.61 to 2.84 and 1 at 3.15 to 3.46 Å)", "O3": "2 Bi at 2.09 and 2.29 Å (103° apart) and 3 K (1 at 2.67, 1 at 2.88 and 1 at 2.89 Å)"}, "shortest_distances_of_other_pairs_Å": {"Bi–Bi": 3.43, "K–Bi": 3.62}, "lowest_mixture_of_other_formulas": [{"formula": "K2BiO3", "space_group": "C2/c", "share_of_atoms": 0.562, "formation_energy_eV_per_atom": -1.445, "structure_is_by_analogy": true}, {"formula": "K5BiO5", "space_group": "C2/c", "share_of_atoms": 0.344, "formation_energy_eV_per_atom": -1.421, "structure_is_by_analogy": true}, {"formula": "KO2", "space_group": "P2_1/c", "share_of_atoms": 0.094, "formation_energy_eV_per_atom": -0.941, "structure_is_from": "the Materials Project"}], "energy_above_that_mixture_meV_per_atom": -44}, "measured": ["Measured at an unlisted temperature: a = 6.432 Å, b = 6.573 Å, c = 7.624 Å, α = 101.72°, β = 96.47° and γ = 105.47° (Zeitschrift für Naturforschung B 57, 599, 2002; COD 7222733). The relaxed volume is 1.2% larger. In the measured cell, the relaxed fractional coordinates put every atom within 0.06 Å of its measured place.", "Measured: volume 18.71 Å³/atom (diffraction)."], "structure": {"cell": {"a": 6.45, "b": 6.606, "c": 7.671, "alpha": 101.11, "beta": 97.25, "gamma": 105.76}, "sites": [["K", "2i", 0.1455, 0.2719, 0.4658], ["K", "2i", 0.1693, 0.2776, 0.9803], ["K", "2i", 0.3361, 0.7314, 0.8334], ["Bi", "2i", 0.3465, 0.8013, 0.3143], ["O", "2i", 0.0559, 0.5602, 0.2711], ["O", "2i", 0.2643, 0.9769, 0.144], ["O", "2i", 0.3167, 0.9459, 0.5735], ["O", "2i", 0.4798, 0.3969, 0.7713]], "relaxed_in": "r²SCAN", "before_relaxation": {"source": "a measured one from the Crystallography Open Database", "space_group": "P-1", "cell": {"a": 6.432, "b": 6.573, "c": 7.624, "alpha": 101.72, "beta": 96.47, "gamma": 105.47}, "sites": [["K", "2i", 0.1511, 0.2729, 0.4607], ["K", "2i", 0.1696, 0.274, 0.9759], ["K", "2i", 0.3371, 0.732, 0.8325], ["Bi", "2i", 0.34, 0.7993, 0.3153], ["O", "2i", 0.0508, 0.5606, 0.2698], ["O", "2i", 0.2628, 0.9766, 0.147], ["O", "2i", 0.3174, 0.9437, 0.5747], ["O", "2i", 0.4838, 0.3985, 0.7667]]}}, "notes_on_the_results": {"notes": ["Through its 5 O, Bi shares an edge with 1 Bi. That count leaves out K.", "Another structure of this formula, one built by analogy with a form of K₃SbO₄, in space group P2/c, is level with the crystal, and its volume is about 9% smaller.", "The relaxed crystal is itself among the listed phases, one from the Materials Project, and the Materials Project or the COD lists a sample in its space group.", "No moments survive from a start with parallel spins.", "The band gap is indirect, from the zone-boundary point k = (0, 0.5, 0) to Γ. The least direct gap lies at Γ. Here k is in the reciprocal axes of the conventional cell."]}, "run_times": {"relaxation_and_ground_state": ["r²SCAN single point, 2 runs (16 atoms): 11 s (36 k-points, spin-polarised) and 18 s (150 k-points) on 16 vCPUs (AMD EPYC).", "r²SCAN single point (16 atoms, 3×3×3 k-mesh): 11 s on 4 vCPUs (AMD EPYC).", "r²SCAN relaxation (16 atoms, 36 k-points, 6 steps): 8 s on 16 vCPUs (AMD EPYC).", "r²SCAN single point with band energies, 2 runs (16 atoms, 36 k-points): 7 s (bands at 29 k-points) and 12 s (bands at 154 k-points) on 16 vCPUs (AMD EPYC).", "r²SCAN+SOC single point with band energies (16 atoms, 3×3×3 k-mesh, bands at 14 k-points): 16 s on 16 vCPUs (AMD EPYC).", "Together these used 20 vCPU-minutes."]}}